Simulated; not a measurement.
{"formula": "Zn2GeSiN4", "space_group": "P2_1", "property": "lattice thermal conductivity", "of": {"temperature_K": 300}, "method": {"name": "the phonons' Boltzmann equation with three-phonon, four-phonon and isotope scattering, and wave-like tunnelling between branches, on forces from r²SCAN", "program": "The DFT code, phono3py 4.13 and FourPhonon 1.3, with our own scripts for the force constants", "known_error": "In our test of r²SCAN near 300 K on 44 crystals that are bonded in three dimensions, it lay typically 13% above single crystals' measured values and 50% above polycrystals', and one in ten was off by a factor of 2."}, "notes": ["Ge and Si are ordered here on sites with like surroundings, over which a real sample may mix them at random. The conductivity is the ordered model's. Scattering by disorder is left out, so the disordered alloy's may be several times lower, above all where it mixes unlike masses.", "The conductivity is a mean over directions, for the perfect lattice as it is at 0 K, whether or not that survives to this temperature.", "The force constants were fitted to the forces in 142 randomly displaced supercells, with Born charges found by perturbation theory with r²SCAN.", "The strongest bonds set the cubic forces' share, which says little of a loosely held atom.", "The carriers' medians are weighted by the heat that each mode carries, and that of the free path needn't be the product of the other two. These medians follow whichever modes still carry the heat, so more scattering can raise them.", "Branches are counted from the lowest at each wavevector.", "The phonons' mesh has 441 wavevectors, and a listed mode's share of the heat is that of all its equivalent wavevectors together. The modes nearest Γ also stand for the longer waves that the mesh misses, so their shares, and those of the lowest frequencies, depend on the mesh.", "The grains' walls are taken to scatter every phonon. The values by axis within one grain have the bulk crystal's tunnelling.", "An element's sites are numbered in the order in which the structure lists them.", "Wavevectors q are in the reciprocal axes of the conventional cell.", "The remaining notes are on the crystal's structure and ground state.", "The gap in r²SCAN is typically 20 to 30% too narrow, by our tests."], "structure": {"cell": {"a": 5.343, "b": 5.098, "c": 6.342, "beta": 90.25}, "sites": [["Zn", "2a", 0.0787, 0, 0.3721], ["Zn", "2a", 0.4106, 0.5009, 0.8788], ["Ge", "2a", 0.4245, 0.503, 0.3704], ["Si", "2a", 0.0742, -0.0011, 0.8786], ["N", "2a", 0.0573, 0.3423, 0.9035], ["N", "2a", 0.091, 0.4007, 0.3482], ["N", "2a", 0.3864, 0.8991, 0.8603], ["N", "2a", 0.4361, 0.8653, 0.3879]], "relaxed_in": "r²SCAN", "starting_structure": "a calculated one from the Materials Project"}, "values": {"conductivity_W_per_m_K": 48, "conductivity_by_axis_W_per_m_K": {"a": 44, "b": 53, "c": 46}, "isotopically_pure_conductivity_W_per_m_K": 50, "conductivity_in_100_nm_grains_W_per_m_K": 11, "conductivity_by_axis_within_one_100_nm_grain_W_per_m_K": {"a": 10, "b": 13, "c": 11}, "frequency_below_which_heat_is_carried_in_100_nm_grains_cm-1": {"50%": 105, "90%": 189}, "percent_of_heat_by_the_lowest_three_branches_in_100_nm_grains": 79, "lattice_thermal_diffusivity_mm2_per_s": 19, "isochoric_heat_capacity_MJ_per_m3_K": 2.57, "heat_carriers": {"median_free_path_nm": 540, "median_speed_km_per_s": 4.2, "median_lifetime_ps": 98, "percent_of_heat_capacity_that_carries_half_the_heat": 0.43}, "frequency_below_which_heat_is_carried_cm-1": {"50%": 69, "90%": 123}, "percent_of_heat_by_frequency_cm-1": {"0 to 40": 16, "40 to 60": 25, "60 to 80": 19, "80 to 100": 18, "100 to 120": 11, "120 to 140": 7, "over 140": 5}, "percent_of_heat_by_branch": {"1": 37, "2": 34, "3": 24, "4": 1, "5": 0, "6": 0, "7 to 48": 4}, "modes_that_carry_the_most_heat": [{"branch": 1, "at": "q = (0, 1/9, 0)", "equivalent_wavevectors": 2, "frequency_cm-1": 29, "speed_km_per_s": 4.0, "lifetime_ps": 630, "percent_of_heat": 3.8}, {"branch": 2, "at": "q = (0, 1/9, 0)", "equivalent_wavevectors": 2, "frequency_cm-1": 32, "speed_km_per_s": 4.2, "lifetime_ps": 540, "percent_of_heat": 3.6}, {"branch": 1, "at": "q = (0, 0, 1/7)", "equivalent_wavevectors": 2, "frequency_cm-1": 32, "speed_km_per_s": 4.4, "lifetime_ps": 440, "percent_of_heat": 3.3}, {"branch": 2, "at": "q = (1/7, 0, 0)", "equivalent_wavevectors": 2, "frequency_cm-1": 41, "speed_km_per_s": 4.4, "lifetime_ps": 340, "percent_of_heat": 3.2}, {"branch": 2, "at": "q = (0, 0, 1/7)", "equivalent_wavevectors": 2, "frequency_cm-1": 35, "speed_km_per_s": 4.4, "lifetime_ps": 420, "percent_of_heat": 3.2}, {"branch": 1, "at": "q = (0, 1/9, 1/7)", "equivalent_wavevectors": 4, "frequency_cm-1": 45, "speed_km_per_s": 4.3, "lifetime_ps": 250, "percent_of_heat": 3.2}, {"branch": 3, "at": "q = (1/7, 0, 0)", "equivalent_wavevectors": 2, "frequency_cm-1": 71, "speed_km_per_s": 7.6, "lifetime_ps": 110, "percent_of_heat": 3.0}, {"branch": 3, "at": "q = (1/7, 1/9, 0)", "equivalent_wavevectors": 4, "frequency_cm-1": 88, "speed_km_per_s": 7.2, "lifetime_ps": 75, "percent_of_heat": 2.9}], "heat_capacity_weighted_anharmonic_linewidth_percent_of_frequency": 0.66, "cubic_forces_at_classical_thermal_displacements_percent_of_harmonic": 13, "four_phonon_percent_of_heat_carrying_phonons_scattering": 3, "tunnelling_percent_of_conductivity": 0}, "ground_state": {"method": "r²SCAN", "program": "dft", "energy_above_hull_meV_per_atom": 6, "magnetic_order": "none"}, "notes_on_the_results": {"notes": ["The conductivity would be 3% higher without four-phonon scattering, and unchanged in the relaxation-time approximation.", "Our own correction for the longest sound waves, which phono3py's mesh samples poorly, gives 21% of the conductivity.", "By the fitted force constants, the lowest optical mode at Γ is 138 cm⁻¹, with 81% of its kinetic energy on Zn (46% on Zn2 and 35% on Zn1); and the lowest mode of the waves that double the cell, at q = (0, 0, 1/2), is 101 cm⁻¹, moving the atoms mostly along b, with 49% of its kinetic energy on Zn (38% on Zn1 and 12% on Zn2), 37% on Ge and 13% on N.", "A separate calculation of its harmonic spectrum, by frozen waves, found no imaginary mode at its own wavevectors."]}, "run_times": {"this_property": ["Drawing of randomly displaced supercells: 3 s on 4 vCPUs (AMD EPYC).", "r²SCAN single point, 82 runs: from 8 s to 25 s (both of those: 80 atoms, 4 k-points) on 16 vCPUs, summing to 17 min.", "r²SCAN single point, 64 runs: from 13 s (48 atoms, 6 k-points) to 28 s (64 atoms, 6 k-points) on 4 vCPUs (AMD EPYC), summing to 21 min.", "r²SCAN DFPT permittivity and Born charges with their ground state (16 atoms, 54 k-points, further k-points of its own for the field's response): 38 s on 4 vCPUs (Intel Xeon 6975P-C).", "phono3py and FourPhonon, phonon Boltzmann transport with three-phonon scattering and randomly sampled four-phonon processes, after a fit of force constants to given forces (16 atoms, 441 three-phonon q-points): 6.3 min on 16 vCPUs (AMD EPYC).", "Together these used 7.7 vCPU-hours."]}}